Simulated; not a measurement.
{"material": "amorphous Ta₂O₅ on Ga₂AsSb", "family": "amorphous insulators on silicon, germanium and other cubic channels", "design": {"channel": "Ga2AsSb", "host": "Ta", "guest": null, "share": 0.2, "nitrogen": 0}, "what": "one periodic stack of amorphous Ta₂O₅ and Ga₂AsSb(001), with two interfaces", "formula": "Ga48Ta38As20O107Sb20", "method": "A stack is periodic, with two abrupt interfaces on Ga₂AsSb(001), and has no native oxide, interlayer, hydrogen or fixed charge. Both of the channel's faces end in Ga. The insulator has just enough extra anions to take the electrons of the faces' cut bonds. The channel is an unstrained, ordered cell of eight atoms, and not a random alloy. The insulator was melted and quenched between the faces by the learned potential PET-MAD, with every mass set to 25 u, under restraints that keep the channel whole, its back bonds free of anions, the anions apart and the film unpolarised. Then r²SCAN relaxed it for up to about eight steps at one k-point, with the channel's inner planes held, and lined up the two sides by the potentials at their atoms. The insulator's edges are medians over 6 cells of the glass alone, which PET-MAD quenched and r²SCAN relaxed. They are from PBE0 with 1/ε∞ of exact exchange, in one snapshot of PET-MAD's zero-point and 300 K vibrations. The channel's edges are HSE06's at r²SCAN's lattice, with the valence edge raised as spin–orbit coupling raises r²SCAN's. The code is our DFT code, but for the channel's lattice and spin–orbit shift and the glass's ε∞, which are VASP's.", "check_against_measurements": {"summary": "This method failed its check, against internal photoemission from one group on 12 channels and photoemission from seven groups on silicon. Between channels, a change in the insulator's conduction edge over the channel's valence edge was 0.68 eV off (root mean square), where 0.5 was allowed and predicting no change gives 0.70. A change of insulator was 0.69 eV off for electrons, against 0.64, and 0.87 for holes, against 0.92. Without silica, both were about twice as far off as predicting no change. Against internal photoemission, the conduction edges of insulators other than silica lay 0.5 eV too low on silicon, on average, and 0.5 eV too high on germanium. Barriers for holes were 0.7 eV too high on average, and Al₂O₃'s and HfO₂'s on silicon 0.9 to 2.3 eV too high. Nine of the alloy channels weren't compared, SiGe among them. The channel's gap, which the barrier for electrons subtracts, is unchecked, as are the density, the permittivity and the bonds.", "properties": {}}, "caveats": ["The potential feels no long-range field, and it sets where the ions near the interface end up, and so the interface's dipole. Melting eight pairs again in r²SCAN moved their mean barriers by up to 0.7 eV, and the standard errors leave that out.", "A stack has a gap if r²SCAN gives it over 0.3 eV at its one k-point. The others are averaged in, and the mean is unsound if they are the majority.", "By our own rule, a cell is partly crystallised if its cations' strongest Bragg peak is over half a perfect crystal's. Glassy ones have 0.15 to 0.4 of it, and some lie between.", "The hybrid's gaps of these glasses can miss those of real films by about 2 eV either way. Silica's is 9.9 eV against a measured 8.9 (Afanas'ev and Stesmans, 2000)."], "this_stack": {"electron_barrier_ev": 1.525, "hole_barrier_ev": 3.749, "r2scan_gap_at_one_k_point_ev": 1.335}, "mean_of_all_stacks": {"electron_barrier_ev": 1.516, "hole_barrier_ev": 3.758, "percent_with_a_gap": 100.0}, "partly_crystallised": false, "strongest_bragg_peak_of_the_cations": 0.314, "mean_atom_of_the_channel_faces": {"bonds_to_insulator_anions": 2.0, "bonds_to_insulator_cations": 0.0, "bonds_along_the_face": 0.0, "share_with_under_four_bonds": 0.062}, "largest_force_left_ev_angstrom": 0.073, "quench_ps": 13.8, "structure_from_learned_potential": {"lattice_angstrom": [[11.814, 0.0, 0.0], [0.0, 11.814, 0.0], [0.0, 0.0, 32.646]], "sites_fractional": [["Ga", 0.9736, 0.9597, 0.4501], ["Ga", 0.2904, 0.2474, 0.4773], ["Ga", 0.0399, 0.522, 0.437], ["Ga", 0.2391, 0.7592, 0.4402], ["Ga", 0.5246, 0.99, 0.4476], ["Ga", 0.7879, 0.2894, 0.4594], ["Ga", 0.4893, 0.4753, 0.4595], ["Ga", 0.7589, 0.783, 0.4469], ["As", 0.146, 0.3705, 0.4058], ["Sb", 0.3789, 0.1348, 0.4139], ["As", 0.1176, 0.882, 0.401], ["Sb", 0.3905, 0.6254, 0.4087], ["As", 0.6329, 0.3797, 0.4107], ["Sb", 0.8803, 0.1325, 0.4116], ["As", 0.6325, 0.8792, 0.3994], ["Sb", 0.8709, 0.6292, 0.4058], ["Ga", 0.0162, 0.2572, 0.3633], ["Ga", 0.2455, 0.0096, 0.3629], ["Ga", 0.0082, 0.7472, 0.3596], ["Ga", 0.2467, 0.5052, 0.3622], ["Ga", 0.5131, 0.2553, 0.3646], ["Ga", 0.7486, 0.0125, 0.3612], ["Ga", 0.513, 0.7496, 0.3604], ["Ga", 0.7386, 0.5015, 0.3619], ["As", 0.125, 0.125, 0.3166], ["Sb", 0.375, 0.375, 0.3166], ["As", 0.125, 0.625, 0.3166], ["Sb", 0.375, 0.875, 0.3166], ["As", 0.625, 0.125, 0.3166], ["Sb", 0.875, 0.375, 0.3166], ["As", 0.625, 0.625, 0.3166], ["Sb", 0.875, 0.875, 0.3166], ["Ga", 0.0087, 0.0, 0.2714], ["Ga", 0.2413, 0.25, 0.2714], ["Ga", 0.0087, 0.5, 0.2714], ["Ga", 0.2413, 0.75, 0.2714], ["Ga", 0.5087, 0.0, 0.2714], ["Ga", 0.7413, 0.25, 0.2714], ["Ga", 0.5087, 0.5, 0.2714], ["Ga", 0.7413, 0.75, 0.2714], ["As", 0.125, 0.375, 0.2262], ["Sb", 0.375, 0.125, 0.2262], ["As", 0.125, 0.875, 0.2262], ["Sb", 0.375, 0.625, 0.2262], ["As", 0.625, 0.375, 0.2262], ["Sb", 0.875, 0.125, 0.2262], ["As", 0.625, 0.875, 0.2262], ["Sb", 0.875, 0.625, 0.2262], ["Ga", 0.0087, 0.25, 0.1809], ["Ga", 0.2413, 0.0, 0.1809], ["Ga", 0.0087, 0.75, 0.1809], ["Ga", 0.2413, 0.5, 0.1809], ["Ga", 0.5087, 0.25, 0.1809], ["Ga", 0.7413, 0.0, 0.1809], ["Ga", 0.5087, 0.75, 0.1809], ["Ga", 0.7413, 0.5, 0.1809], ["As", 0.125, 0.125, 0.1357], ["Sb", 0.375, 0.375, 0.1357], ["As", 0.125, 0.625, 0.1357], ["Sb", 0.375, 0.875, 0.1357], ["As", 0.625, 0.125, 0.1357], ["Sb", 0.875, 0.375, 0.1357], ["As", 0.625, 0.625, 0.1357], ["Sb", 0.875, 0.875, 0.1357], ["Ga", 0.0012, 0.0077, 0.0904], ["Ga", 0.2402, 0.2474, 0.0914], ["Ga", 0.0035, 0.5106, 0.0891], ["Ga", 0.2366, 0.7494, 0.088], ["Ga", 0.5122, 0.9983, 0.091], ["Ga", 0.744, 0.2438, 0.0894], ["Ga", 0.501, 0.5143, 0.0888], ["Ga", 0.7406, 0.7448, 0.0887], ["As", 0.1293, 0.3817, 0.0493], ["Sb", 0.3706, 0.1141, 0.0469], ["As", 0.108, 0.8775, 0.0463], ["Sb", 0.3714, 0.6376, 0.0378], ["As", 0.6256, 0.379, 0.05], ["Sb", 0.8811, 0.1311, 0.0401], ["As", 0.6251, 0.8766, 0.045], ["Sb", 0.8634, 0.6203, 0.0394], ["Ga", 1.0, 0.2962, 0.0006], ["Ga", 0.2216, 0.0023, 0.0036], ["Ga", 0.962, 0.7906, 0.9995], ["Ga", 0.2702, 0.4634, 0.0016], ["Ga", 0.4702, 0.2876, 0.0166], ["Ga", 0.7588, 0.9793, 0.0008], ["Ga", 0.524, 0.7566, 0.9931], ["Ga", 0.7576, 0.4497, 0.9972], ["O", 0.9812, 0.5085, 0.9227], ["O", 0.7805, 0.6631, 0.9271], ["O", 0.4104, 0.6034, 0.7543], ["O", 0.0393, 0.7357, 0.5222], ["O", 0.3991, 0.3802, 0.7688], ["Ta", 0.5361, 0.0978, 0.6627], ["O", 0.4177, 0.1616, 0.6207], ["Ta", 0.4591, 0.2502, 0.749], ["O", 0.8268, 0.7118, 0.7036], ["O", 0.1484, 0.2717, 0.5005], ["Ta", 0.9854, 0.0111, 0.6279], ["O", 0.7665, 0.0699, 0.5708], ["Ta", 0.9334, 0.6596, 0.9143], ["O", 0.6762, 0.8318, 0.5516], ["O", 0.8009, 0.9749, 0.7477], ["O", 0.6846, 0.3262, 0.5003], ["O", 0.3937, 0.665, 0.8643], ["Ta", 0.6438, 0.9952, 0.5442], ["O", 0.1972, 0.2878, 0.8896], ["O", 0.8158, 0.0403, 0.8801], ["O", 0.2253, 0.2174, 0.6659], ["O", 0.8581, 0.8824, 0.9704], ["O", 0.6362, 0.5741, 0.7639], ["O", 0.004, 0.1346, 0.8928], ["Ta", 0.7213, 0.116, 0.7559], ["O", 0.6872, 0.4529, 0.9464], ["Ta", 0.9403, 0.3057, 0.7108], ["Ta", 0.2764, 0.8899, 0.9108], ["Ta", 0.9556, 0.7267, 0.6681], ["Ta", 0.2441, 0.6642, 0.6248], ["O", 0.029, 0.9273, 0.5797], ["O", 0.6153, 0.566, 0.6775], ["O", 0.118, 0.7145, 0.6575], ["O", 0.3688, 0.5607, 0.5915], ["O", 0.8194, 0.4372, 0.7113], ["O", 0.148, 0.6317, 0.4544], ["O", 0.9129, 0.3214, 0.4944], ["Ta", 0.1385, 0.1627, 0.9201], ["Ta", 0.1158, 0.4253, 0.9085], ["O", 0.0237, 0.7239, 0.9537], ["O", 0.1064, 0.0289, 0.6618], ["O", 0.6117, 0.6331, 0.8754], ["O", 0.5764, 0.1779, 0.7799], ["O", 0.9317, 0.5841, 0.6379], ["O", 0.4492, 0.2298, 0.6889], ["O", 0.3048, 0.9252, 0.9655], ["O", 0.66, 0.7081, 0.4816], ["O", 0.747, 0.325, 0.5834], ["O", 0.3229, 0.597, 0.5093], ["O", 0.237, 0.7883, 0.4977], ["Ta", 0.8119, 0.187, 0.6118], ["Ta", 0.0652, 0.3472, 0.8055], ["O", 0.2691, 0.7295, 0.9286], ["Ta", 0.1565, 0.7924, 0.7439], ["Ta", 0.6622, 0.413, 0.5456], ["Ta", 0.6241, 0.6826, 0.5359], ["O", 0.8658, 0.3503, 0.9871], ["O", 0.1909, 0.469, 0.5411], ["O", 0.8518, 0.0719, 0.6528], ["O", 0.215, 0.4987, 0.9495], ["Ta", 0.526, 0.7676, 0.8713], ["O", 0.3119, 0.8173, 0.6305], ["Ta", 0.3233, 0.5934, 0.9077], ["Ta", 0.0411, 0.3667, 0.5228], ["O", 0.2179, 0.5133, 0.8744], ["Ta", 0.0138, 0.4487, 0.6338], ["O", 0.3415, 0.0137, 0.6873], ["O", 0.3045, 0.4272, 0.6923], ["O", 0.5208, 0.9454, 0.6474], ["O", 0.6565, 0.1636, 0.6362], ["O", 0.9632, 0.1438, 0.5942], ["Ta", 0.5374, 0.7093, 0.7612], ["O", 0.7372, 0.5505, 0.5377], ["O", 0.5011, 0.3655, 0.5579], ["O", 0.6621, 0.8626, 0.8767], ["O", 0.2348, 0.0492, 0.9004], ["O", 0.8609, 0.8744, 0.47], ["O", 0.0036, 0.3809, 0.5793], ["O", 0.0551, 0.1939, 0.7198], ["Ta", 0.7746, 0.9169, 0.9113], ["O", 0.0308, 0.5122, 0.497], ["Ta", 0.6725, 0.4777, 0.7208], ["Ta", 0.1965, 0.0975, 0.711], ["O", 0.6062, 0.0734, 0.7134], ["O", 0.075, 0.3054, 0.9499], ["Ta", 0.3945, 0.866, 0.6768], ["O", 0.9195, 0.8537, 0.6405], ["Ta", 0.29, 0.5016, 0.7435], ["O", 0.5729, 0.149, 0.5538], ["O", 0.3113, 0.1691, 0.7461], ["O", 0.6201, 0.6328, 0.99], ["Ta", 0.3592, 0.4719, 0.5421], ["Ta", 0.4363, 0.214, 0.5656], ["Ta", 0.501, 0.5565, 0.6356], ["O", 0.3472, 0.1672, 0.5231], ["O", 0.1371, 0.1054, 0.9745], ["O", 0.9026, 0.3059, 0.6494], ["O", 0.0074, 0.6564, 0.8607], ["O", 0.3711, 0.3567, 0.9855], ["O", 0.1892, 0.419, 0.7799], ["O", 0.3159, 0.3327, 0.5907], ["O", 0.5095, 0.795, 0.7134], ["Ta", 0.9281, 0.0981, 0.8415], ["Ta", 0.1096, 0.8786, 0.5345], ["O", 0.0255, 0.4071, 0.8545], ["O", 0.6369, 0.0134, 0.4885], ["O", 0.4694, 0.7349, 0.5403], ["O", 0.3815, 0.6396, 0.6613], ["O", 0.1581, 0.9659, 0.7396], ["O", 0.1852, 0.6246, 0.7378], ["Ta", 0.3826, 0.8641, 0.5285], ["O", 0.6883, 0.9961, 0.9503], ["O", 0.0684, 0.9793, 0.4947], ["O", 0.4175, 0.9049, 0.4756], ["O", 0.1417, 0.8556, 0.878], ["O", 0.3735, 0.3823, 0.4868], ["O", 0.5081, 0.7801, 0.8103], ["O", 0.2969, 0.8095, 0.7189], ["O", 0.9064, 0.8265, 0.8882], ["O", 0.1985, 0.6975, 0.5712], ["O", 0.9529, 0.3672, 0.7672], ["O", 0.487, 0.9574, 0.5559], ["Ta", 0.1592, 0.6245, 0.5153], ["O", 0.2538, 0.9327, 0.5536], ["O", 0.8066, 0.1426, 0.8057], ["O", 0.0062, 0.801, 0.7205], ["O", 0.5908, 0.3483, 0.7272], ["O", 0.5288, 0.7556, 0.9344], ["O", 0.1426, 0.7898, 0.7996], ["O", 0.485, 0.4038, 0.6394], ["Ta", 0.8324, 0.8159, 0.7508], ["Ta", 0.0256, 0.807, 0.8433], ["O", 0.8033, 0.2126, 0.7242], ["O", 0.0453, 0.1924, 0.8146], ["O", 0.0472, 0.4155, 0.6893], ["O", 0.5302, 0.5249, 0.5137], ["O", 0.6884, 0.7814, 0.7647], ["O", 0.9824, 0.9649, 0.8241], ["O", 0.4089, 0.8877, 0.8818], ["Ta", 0.6186, 0.5886, 0.9338], ["O", 0.9094, 0.7737, 0.7966], ["Ta", 0.3405, 0.3098, 0.6496], ["O", 0.4598, 0.5347, 0.9297], ["O", 0.1557, 0.514, 0.6257], ["O", 0.5929, 0.5967, 0.5915]]}, "structure_after_r2scan": {"lattice_angstrom": [[11.814, 0.0, 0.0], [0.0, 11.814, 0.0], [0.0, 0.0, 32.646]], "sites_fractional": [["Ga", 0.9737, 0.9529, 0.4523], ["Ga", 0.2947, 0.2328, 0.4772], ["Ga", 0.0403, 0.5122, 0.4375], ["Ga", 0.2398, 0.7504, 0.4409], ["Ga", 0.5245, 0.973, 0.4497], ["Ga", 0.7867, 0.2777, 0.4613], ["Ga", 0.4972, 0.4636, 0.4556], ["Ga", 0.7618, 0.7779, 0.4478], ["As", 0.148, 0.3644, 0.4056], ["Sb", 0.3833, 0.1211, 0.4151], ["As", 0.1175, 0.8759, 0.4027], ["Sb", 0.3909, 0.619, 0.4087], ["As", 0.6383, 0.371, 0.4097], ["Sb", 0.8823, 0.1261, 0.413], ["As", 0.6351, 0.873, 0.3996], ["Sb", 0.872, 0.6223, 0.4076], ["Ga", 0.0143, 0.2544, 0.3634], ["Ga", 0.2434, 0.0054, 0.3632], ["Ga", 0.0059, 0.7437, 0.3602], ["Ga", 0.2443, 0.5031, 0.3617], ["Ga", 0.511, 0.2495, 0.3645], ["Ga", 0.7483, 0.0115, 0.3616], ["Ga", 0.5114, 0.7467, 0.3604], ["Ga", 0.7385, 0.5005, 0.3615], ["As", 0.125, 0.125, 0.3166], ["Sb", 0.375, 0.375, 0.3166], ["As", 0.125, 0.625, 0.3166], ["Sb", 0.375, 0.875, 0.3166], ["As", 0.625, 0.125, 0.3166], ["Sb", 0.875, 0.375, 0.3166], ["As", 0.625, 0.625, 0.3166], ["Sb", 0.875, 0.875, 0.3166], ["Ga", 0.0087, 0.0, 0.2714], ["Ga", 0.2413, 0.25, 0.2714], ["Ga", 0.0087, 0.5, 0.2714], ["Ga", 0.2413, 0.75, 0.2714], ["Ga", 0.5087, 0.0, 0.2714], ["Ga", 0.7413, 0.25, 0.2714], ["Ga", 0.5087, 0.5, 0.2714], ["Ga", 0.7413, 0.75, 0.2714], ["As", 0.125, 0.375, 0.2262], ["Sb", 0.375, 0.125, 0.2262], ["As", 0.125, 0.875, 0.2262], ["Sb", 0.375, 0.625, 0.2262], ["As", 0.625, 0.375, 0.2262], ["Sb", 0.875, 0.125, 0.2262], ["As", 0.625, 0.875, 0.2262], ["Sb", 0.875, 0.625, 0.2262], ["Ga", 0.0087, 0.25, 0.1809], ["Ga", 0.2413, 0.0, 0.1809], ["Ga", 0.0087, 0.75, 0.1809], ["Ga", 0.2413, 0.5, 0.1809], ["Ga", 0.5087, 0.25, 0.1809], ["Ga", 0.7413, 0.0, 0.1809], ["Ga", 0.5087, 0.75, 0.1809], ["Ga", 0.7413, 0.5, 0.1809], ["As", 0.125, 0.125, 0.1357], ["Sb", 0.375, 0.375, 0.1357], ["As", 0.125, 0.625, 0.1357], ["Sb", 0.375, 0.875, 0.1357], ["As", 0.625, 0.125, 0.1357], ["Sb", 0.875, 0.375, 0.1357], ["As", 0.625, 0.625, 0.1357], ["Sb", 0.875, 0.875, 0.1357], ["Ga", 0.0012, 0.0081, 0.0909], ["Ga", 0.243, 0.2447, 0.0915], ["Ga", 0.0053, 0.5076, 0.09], ["Ga", 0.2388, 0.7481, 0.0891], ["Ga", 0.5117, 0.9987, 0.0918], ["Ga", 0.7432, 0.2441, 0.0894], ["Ga", 0.5025, 0.5138, 0.0886], ["Ga", 0.7399, 0.743, 0.0896], ["As", 0.128, 0.3766, 0.05], ["Sb", 0.3741, 0.1138, 0.0458], ["As", 0.113, 0.8777, 0.0484], ["Sb", 0.3697, 0.6361, 0.0377], ["As", 0.6279, 0.3806, 0.0486], ["Sb", 0.8771, 0.1259, 0.0395], ["As", 0.6218, 0.8723, 0.0469], ["Sb", 0.8663, 0.6188, 0.0409], ["Ga", 0.0024, 0.2836, 0.0017], ["Ga", 0.2256, 0.9987, 0.0041], ["Ga", 0.9685, 0.79, 0.0042], ["Ga", 0.2649, 0.463, 0.0033], ["Ga", 0.4697, 0.2902, 0.016], ["Ga", 0.7583, 0.9669, 0.0025], ["Ga", 0.5199, 0.7583, 0.9933], ["Ga", 0.7696, 0.4495, 0.9978], ["O", 0.9718, 0.5061, 0.928], ["O", 0.7759, 0.6943, 0.9293], ["O", 0.4182, 0.5689, 0.7591], ["O", 0.0436, 0.7222, 0.5268], ["O", 0.41, 0.344, 0.7761], ["Ta", 0.5471, 0.0714, 0.6633], ["O", 0.4252, 0.1326, 0.6244], ["Ta", 0.4631, 0.2147, 0.7528], ["O", 0.8346, 0.6813, 0.7064], ["O", 0.1509, 0.2547, 0.4988], ["Ta", 0.9853, 0.9838, 0.6315], ["O", 0.7716, 0.0534, 0.5703], ["Ta", 0.935, 0.6628, 0.9188], ["O", 0.6836, 0.8094, 0.5535], ["O", 0.8073, 0.9386, 0.7491], ["O", 0.6829, 0.3124, 0.5014], ["O", 0.395, 0.6459, 0.8647], ["Ta", 0.6487, 0.9766, 0.5459], ["O", 0.1591, 0.2795, 0.878], ["O", 0.814, 0.0115, 0.8895], ["O", 0.2263, 0.1754, 0.6716], ["O", 0.8673, 0.8792, 0.9748], ["O", 0.6414, 0.5403, 0.7619], ["O", 0.0073, 0.0951, 0.8988], ["Ta", 0.7273, 0.0797, 0.7578], ["O", 0.701, 0.4629, 0.9469], ["Ta", 0.9565, 0.2812, 0.7238], ["Ta", 0.2785, 0.8867, 0.9098], ["Ta", 0.9645, 0.6955, 0.6704], ["Ta", 0.2499, 0.6219, 0.6264], ["O", 0.0372, 0.9069, 0.5831], ["O", 0.6248, 0.521, 0.6745], ["O", 0.1259, 0.6814, 0.6603], ["O", 0.3725, 0.5244, 0.5909], ["O", 0.8299, 0.4013, 0.7184], ["O", 0.1466, 0.6235, 0.4552], ["O", 0.915, 0.31, 0.4952], ["Ta", 0.1374, 0.1509, 0.9197], ["Ta", 0.1036, 0.4268, 0.9111], ["O", 0.0277, 0.7193, 0.9579], ["O", 0.0984, 0.9979, 0.6687], ["O", 0.6115, 0.623, 0.8775], ["O", 0.5777, 0.1393, 0.7818], ["O", 0.9379, 0.5508, 0.6418], ["O", 0.454, 0.1892, 0.6933], ["O", 0.3021, 0.9175, 0.9651], ["O", 0.6573, 0.7003, 0.4812], ["O", 0.7456, 0.3068, 0.5836], ["O", 0.328, 0.5928, 0.5064], ["O", 0.2354, 0.7752, 0.4995], ["Ta", 0.82, 0.1693, 0.6135], ["Ta", 0.0842, 0.3256, 0.8229], ["O", 0.2685, 0.7249, 0.9258], ["Ta", 0.1672, 0.7535, 0.7469], ["Ta", 0.663, 0.3997, 0.5475], ["Ta", 0.6325, 0.6642, 0.5347], ["O", 0.873, 0.3461, 0.9865], ["O", 0.2028, 0.4514, 0.5377], ["O", 0.849, 0.0459, 0.6533], ["O", 0.2042, 0.501, 0.9515], ["Ta", 0.5233, 0.7564, 0.8696], ["O", 0.3237, 0.7768, 0.6343], ["Ta", 0.3225, 0.584, 0.9092], ["Ta", 0.0465, 0.3513, 0.5219], ["O", 0.2227, 0.4935, 0.8772], ["Ta", 0.0134, 0.4124, 0.6355], ["O", 0.3356, 0.9755, 0.6907], ["O", 0.3107, 0.3827, 0.7005], ["O", 0.5265, 0.9177, 0.6506], ["O", 0.6641, 0.1449, 0.6381], ["O", 0.9699, 0.1194, 0.5981], ["Ta", 0.5434, 0.6762, 0.762], ["O", 0.7439, 0.5345, 0.5355], ["O", 0.4975, 0.3464, 0.5568], ["O", 0.6592, 0.8477, 0.874], ["O", 0.2498, 0.0533, 0.9014], ["O", 0.8617, 0.8675, 0.4733], ["O", 0.0141, 0.3592, 0.579], ["O", 0.0643, 0.1587, 0.7291], ["Ta", 0.7658, 0.8776, 0.9155], ["O", 0.0335, 0.5008, 0.4985], ["Ta", 0.6792, 0.441, 0.7204], ["Ta", 0.1978, 0.0623, 0.7172], ["O", 0.618, 0.0434, 0.714], ["O", 0.0852, 0.2995, 0.9489], ["Ta", 0.4001, 0.8363, 0.6791], ["O", 0.9251, 0.8236, 0.6436], ["Ta", 0.2988, 0.4624, 0.7505], ["O", 0.5693, 0.1225, 0.5589], ["O", 0.3153, 0.1327, 0.7513], ["O", 0.6189, 0.6367, 0.9912], ["Ta", 0.3676, 0.4652, 0.5352], ["Ta", 0.4355, 0.1981, 0.5684], ["Ta", 0.5046, 0.5108, 0.634], ["O", 0.3513, 0.157, 0.5243], ["O", 0.1371, 0.0985, 0.9743], ["O", 0.8982, 0.2866, 0.6472], ["O", 0.0314, 0.6496, 0.8704], ["O", 0.362, 0.3533, 0.9867], ["O", 0.2032, 0.3894, 0.7906], ["O", 0.3088, 0.2897, 0.5984], ["O", 0.5199, 0.759, 0.7142], ["Ta", 0.9139, 0.0673, 0.8479], ["Ta", 0.1146, 0.8674, 0.5359], ["O", 0.0131, 0.4242, 0.8563], ["O", 0.637, 0.9974, 0.4906], ["O", 0.4776, 0.7105, 0.5455], ["O", 0.3855, 0.5877, 0.662], ["O", 0.165, 0.9255, 0.7441], ["O", 0.1942, 0.5861, 0.7434], ["Ta", 0.3885, 0.8389, 0.5317], ["O", 0.6758, 0.9527, 0.9536], ["O", 0.0703, 0.9697, 0.4973], ["O", 0.4245, 0.8825, 0.4793], ["O", 0.1436, 0.8623, 0.878], ["O", 0.3783, 0.3699, 0.4838], ["O", 0.5085, 0.7567, 0.8091], ["O", 0.3076, 0.7705, 0.7219], ["O", 0.913, 0.812, 0.8885], ["O", 0.2061, 0.6644, 0.5735], ["O", 0.9861, 0.3434, 0.7739], ["O", 0.4933, 0.9298, 0.5586], ["Ta", 0.1595, 0.6123, 0.5155], ["O", 0.2605, 0.9106, 0.557], ["O", 0.7898, 0.0967, 0.8115], ["O", 0.0167, 0.7597, 0.724], ["O", 0.5957, 0.3139, 0.7295], ["O", 0.5242, 0.75, 0.9338], ["O", 0.1541, 0.7584, 0.8033], ["O", 0.4852, 0.3609, 0.6417], ["Ta", 0.8391, 0.7807, 0.7541], ["Ta", 0.0351, 0.7912, 0.8439], ["O", 0.8209, 0.1793, 0.7318], ["O", 0.0108, 0.1827, 0.8255], ["O", 0.0551, 0.3702, 0.69], ["O", 0.5333, 0.5102, 0.5104], ["O", 0.6984, 0.7424, 0.7703], ["O", 0.9795, 0.9444, 0.8254], ["O", 0.4082, 0.8768, 0.8787], ["Ta", 0.6131, 0.5875, 0.9358], ["O", 0.9215, 0.7431, 0.8], ["Ta", 0.3401, 0.2677, 0.6545], ["O", 0.4585, 0.5275, 0.9337], ["O", 0.161, 0.4804, 0.63], ["O", 0.5973, 0.5422, 0.5879]]}, "definitions": "The barrier for holes is the channel's valence edge less the insulator's, and that for electrons is the insulator's conduction edge less the channel's. By our own rule, the glass's valence edge passes over one filled level for every 20 anions, which in oxides usually puts it 0.2 to 0.7 eV under the highest, and with nitrogen can put it further. Its conduction edge passes over up to as many empty levels that are spread over fewer than ten atoms.", "run_times": ["r²SCAN and HSE06 on the channel's crystal in our DFT code (8 atoms): 91 s on 16 vCPUs (AMD EPYC).", "melt, quench and vibrations of the glass with PET-MAD, 6 runs (98 atoms): 900 to 1,981 s each on 4 vCPUs (AMD EPYC, Intel Xeon).", "r²SCAN relaxation of the glass in our DFT code, 6 runs (98 atoms): 135 to 507 s each on 16 vCPUs (AMD EPYC, Intel Xeon).", "levels of the glass in our DFT code, once with HSE06 and twice with dielectric-dependent PBE0, 6 runs (98 atoms): 205 to 414 s each on 16 vCPUs (AMD EPYC).", "melt and quench of the insulator on the channel with PET-MAD, 10 runs (233 atoms): 555 to 1,375 s each on 16 vCPUs (AMD EPYC, Intel Xeon).", "r²SCAN relaxation of the stack in our DFT code, 10 runs (233 atoms): 242 to 580 s each on 16 vCPUs (AMD EPYC, Intel Xeon)."]}